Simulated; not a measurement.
{"formula": "K2Tb2US6", "space_group": "C2/m", "property": "effective masses", "method": {"name": "r²SCAN+rVV10 without spin–orbit coupling or phonons, as the bare bands' conductivity masses, averaged over each edge's carriers at 300 K", "program": "Our DFT code and BoltzTraP2 26.3.1"}, "notes": ["A carrier's mass is the harmonic mean over directions.", "The distance to the next band is the least at one k-point, among the states within 0.1 eV of the edge.", "The masses are averaged over magnetic domains.", "Real 4f levels, which are left out, can lie within the gap, and then take the place of a band edge.", "The moments are held in their order, which a real crystal may have lost at 300 K. Another order, even of nearly the same energy, can halve or double a heavy mass.", "Values are capped at 50 mₑ. A heavier mass is only rough, and the interpolation's noise can make it far too light.", "In reality an actinide's 5f bands are much changed by spin–orbit coupling and by correlation, which are left out, so the figures for any edge that is made of them are only a rough guide.", "The remaining notes are on the crystal's structure and ground state.", "Tb is calculated as trivalent, with its 4f electrons held in the core, so their moment and levels are left out. Its PAW file is pslibrary's, regenerated with an added f projector that was set by agreement with VASP.", "A partly filled 5f shell has several states in r²SCAN, and a calculation can end in one that is up to 0.1 eV per atom above the lowest, with another gap and another ranking of the magnetic orders.", "The ground state's moments on uranium are the spins alone, without the orbital moments that spin–orbit coupling brings. The real moments on uranium, and their order, may be quite different, or they may vanish.", "r²SCAN puts the filled 5f levels of uranium too high and the empty ones too low, so the real gap may be much wider than r²SCAN's.", "The ground state's values with spin–orbit coupling are our DFT code's without it, plus the changes that VASP finds in r²SCAN, since our DFT code can't add it with our PAW files that hold 4f electrons in the core.", "r²SCAN+rVV10 can choose the wrong magnetic order, or give one to a crystal that really has none."], "caution": "Some of these results are doubtful; see the notes after them.", "structure": {"cell": {"a": 6.954, "b": 12.065, "c": 7.727, "beta": 107.68}, "sites": [["K", "4g", 0, 0.1685, 0], ["Tb", "4h", 0, 0.3336, 0.5], ["U", "2c", 0, 0, 0.5], ["S", "4i", 0.2599, 0, 0.301], ["S", "8j", 0.2308, 0.1659, 0.6995]], "relaxed_in": "r²SCAN+rVV10", "starting_structure": "a calculated one from the Alexandria database"}, "values": {"electron_mass_mₑ": 25, "electron_masses_by_direction_mₑ": {"at 2° from a": 13, "along b": 26, "at 2° from the normal to the ab plane": "over 50"}, "electron_density_of_states_mass_mₑ": 14, "effective_density_of_conduction_states_at_300_K_per_cm3": 1.3e+21, "distance_to_the_next_conduction_band_of_its_spin_eV": 0.2, "hole_mass_mₑ": "over 50", "hole_masses_by_direction_mₑ": {"along b": 36, "at 6° from a": "over 50", "at 6° from the normal to the ab plane": "over 50"}, "hole_density_of_states_mass_mₑ": 22, "effective_density_of_valence_states_at_300_K_per_cm3": 2.6e+21, "distance_to_the_next_valence_band_of_its_spin_eV": 0.01}, "ground_state": {"method": "r²SCAN+rVV10", "program": "our DFT code", "energy_above_hull_meV_per_atom": 21, "magnetic_order_without_4f_moments": "antiferromagnetic"}, "notes_on_the_results": {"notes": ["Electrons: 12.9 mₑ at 2° from a, 25.7 along b and 170 at 2° from the normal to the ab plane, with a harmonic mean of 24.6. Their density-of-states mass, with all bands and valleys, is 13.7 mₑ. At the edge's own wavevector, the next band of its spin lies 0.28 eV higher. Among the states within 0.1 eV of the edge, that vertical distance falls to about 0.20 eV.", "Holes: 36.2 mₑ along b, 52 at 6° from a and 300 at 6° from the normal to the ab plane, with a harmonic mean of 60. Their density-of-states mass, with all bands and valleys, is 22.3 mₑ. At the edge's own wavevector, the next band of its spin lies 0.01 eV lower. Among the states within 0.1 eV of the edge, that vertical distance is no smaller.", "The gap of these bands, 0.96 eV, is well under HSE06's, 2.81, so their edges may be other states than the real ones, or have other shapes.", "The magnetic cell is twice as large as the crystal's primitive cell. That folds the bands, so the next band can be the same one, brought from another wavevector.", "The remaining notes are on the crystal's structure and ground state.", "In its magnetic order, a distortion strains the crystal by up to 0.3%, which is averaged out in the structure that is given."], "on_the_method": {"known_error": "We have no test on magnets or on bands as narrow as its electrons' and holes', whose masses depend strongly on the functional, and whose real carriers often hop as small polarons."}}, "run_times": {"this_property": ["Our DFT code, r²SCAN+rVV10 single point with band energies, 5 runs (22 atoms, 72 k-points, spin-polarised): from 83 s (bands at 46 k-points) to 4.2 min (bands at 320 k-points) on 16 vCPUs (Intel Xeon), summing to 14 min.", "BoltzTraP2, band interpolation and Boltzmann transport (22 atoms, 10 bands, 247 irreducible k-points): 3 s on 4 vCPUs (AMD EPYC).", "Together these used 3.7 vCPU-hours."]}}